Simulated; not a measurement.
{"material": "amorphous SiO₂/largely crystalline HfO₂ with an oxide layer of 75% Ge and 25% Al", "family": "dipole layers between amorphous silica and largely crystalline hafnia", "design": {"dopant": "Ge", "codopant": "Al", "share": 25}, "added_cations_1e14_per_cm2": {"Al": 1.81, "Ge": 5.44}, "method": "Learned potentials made this structure. NEP89 quenched the two films, and PET-MAD relaxed them, and then, with every mass set to 25 u, melted the middle of the stack at 5000 K, held it at 3200 K for 4.5 ps, cooled it to 1400 K in 9 ps and then to 100 K, and relaxed it. r²SCAN at 500 eV (PAW, Γ point, dipole correction) then relaxed it for up to 12 steps, towards 0.12 eV/Å. Atoms tagged 0 stayed where the potentials put them, and those tagged 2 moved as one body. The undoped stacks' and crystalline oxides' values were calculated beforehand in the DFT code, with the same PAW files. A threshold shift is the vacuum step of a blank, which is the same stack with a layer of HfO₂, less this stack's.", "check_against_measurements": "This method missed its check: for six elements, differences between mean shifts were 0.32 V off, where 0.25 was allowed and predicting no change gives 0.44. That supports a large change's direction, and not its size. The other quantities are unchecked. Measured with Al alone, in other stacks: +40 mV for each 10¹⁴/cm² (Suarez-Segovia et al., IEEE Electron Device Letters), and +0.12 V for 0.56 nm of its oxide (Zheng et al., IEEE Transactions on Electron Devices, 2022). No measured shift was compared for Ge.", "limits": "There is no silicon channel, gate metal or fixed charge, and the layer was put at the interface by hand. The potentials have no explicit long-range electrostatics. PET-MAD's energies favour large dipoles more than r²SCAN's do, so it probably exaggerates differences between layers. The slab's free faces can set its gap. The melt's height is fixed by an assumed volume for each oxide, which the added thickness mostly repeats.", "note": "This is one small glass. Its step scatters from glass to glass by 0.6 to 1.2 V, depending on the layer, so only the mean of many is a prediction. A state's shares are as the DFT code divides it among the atoms, and another division would give other shares.", "zero_of_the_shifts": "The blank only adds HfO₂ to HfO₂, which should shift nothing, yet its vacuum step lies 0.26 ± 0.05 V from that of the stack with no layer, for an unknown cause. So the zero of these shifts is unsure by about that much, and those from the blank were mostly more negative than the measured ones.", "threshold_shift_of_all_cells_V": {"mean": 0.017, "standard_error": 0.077, "cells": 126, "mean_from_the_stack_with_no_layer": 0.277}, "r2SCAN": {"vacuum_step_hafnia_less_silica_eV": -1.704, "slab_gap_eV": 4.453, "highest_filled_state_shares": {"Si": 0.0, "O": 0.95, "Hf": 0.04, "Al": 0.0, "Ge": 0.01}, "lowest_empty_state_shares": {"Si": 0.01, "O": 0.48, "Hf": 0.4, "Al": 0.01, "Ge": 0.11}, "threshold_shift_V": -0.379, "largest_force_left_eV_per_angstrom": 0.078, "dopants": {"Al": {"effective_coordination_number": 3.94, "oxygen_bond_angstrom": 1.776, "share_of_its_oxygens_on_Si": 0.12, "share_of_its_oxygens_on_Hf": 0.88}, "Ge": {"effective_coordination_number": 4.1, "oxygen_bond_angstrom": 1.768, "share_of_its_oxygens_on_Si": 0.32, "share_of_its_oxygens_on_Hf": 0.55}}, "Si_O_Si_bridges": 41, "oxygens_on_one_Si": 14, "O_O_bonds": 0}, "structure_from_the_learned_potentials": {"cell_angstrom": [10.5, 10.5, 29.0], "elements": "Si Si Si O O Si O Si O O O O O Si O Si O Si O O O Si O O Si O O O O O Si Si Si O Si Si O Si O O O O Si O Si O O O O O Si Si O O O Si Si O O O Si O O Si O O O O O O O O Hf O O O Hf O O O O O O O O O O O Hf Hf O O O O Hf O Hf Hf Hf Hf Hf O O O O Hf O Hf O Hf Hf O O O O Hf O O Hf O Hf Hf Hf O O Hf Hf O Hf Hf O O O O Hf O O O O O O O O O O O Al O O O O Ge O Al O O O O O O Ge O Ge Ge O Ge Ge", "tags": "10000010011110101010001000001111110011000001101000111111111011110110100012221221221222211111122111212121121212221121112221122111221221211122122111111111111111111111111", "positions_angstrom": [[2.775, 5.88, 11.266], [4.351, 6.326, 8.822], [2.448, 8.462, 7.973], [2.838, 4.144, 6.133], [7.627, 9.33, 5.275], [5.653, 1.527, 7.722], [5.015, 0.911, 9.059], [7.677, 0.293, 5.97], [6.146, 0.677, 6.403], [9.103, 5.638, 12.185], [6.625, 7.378, 14.941], [4.095, 6.036, 10.374], [8.493, 8.047, 13.032], [7.079, 5.138, 6.075], [7.304, 9.823, 10.778], [1.261, 4.443, 6.383], [10.204, 7.354, 10.787], [0.442, 7.311, 6.324], [4.652, 9.52, 10.733], [1.574, 8.473, 6.59], [0.241, 3.421, 5.582], [9.214, 2.897, 5.898], [7.294, 4.084, 11.302], [8.537, 1.519, 5.239], [8.112, 7.9, 5.905], [5.745, 7.101, 8.664], [7.882, 7.853, 7.526], [10.353, 6.924, 7.774], [9.625, 4.333, 9.916], [9.767, 10.13, 11.714], [10.394, 7.869, 9.236], [8.842, 10.163, 10.396], [8.31, 3.611, 15.334], [7.93, 6.354, 9.946], [7.291, 6.694, 8.515], [4.309, 4.074, 6.811], [5.975, 8.578, 12.732], [7.174, 8.488, 13.838], [3.362, 9.729, 8.321], [4.557, 2.524, 7.124], [8.149, 4.062, 5.514], [8.451, 0.153, 7.387], [8.473, 1.536, 8.256], [9.355, 9.104, 9.283], [3.884, 10.449, 9.658], [7.405, 5.312, 7.667], [1.399, 8.426, 9.195], [3.285, 7.091, 7.887], [7.002, 2.208, 8.326], [9.685, 7.836, 5.471], [5.938, 9.822, 11.665], [8.498, 5.064, 10.795], [5.701, 5.893, 12.848], [1.592, 5.106, 10.492], [5.299, 3.624, 17.855], [0.344, 0.19, 12.797], [1.941, 1.897, 11.027], [8.969, 1.138, 9.735], [0.897, 1.61, 12.232], [4.376, 4.826, 8.246], [9.66, 7.144, 12.326], [2.367, 7.407, 11.48], [1.139, 2.63, 9.846], [0.692, 4.138, 9.546], [0.984, 4.418, 8.002], [2.602, 0.592, 10.368], [5.826, 0.668, 12.548], [9.368, 2.627, 7.496], [7.471, 7.605, 18.636], [7.318, 6.586, 5.341], [1.026, 5.926, 5.745], [5.529, 4.662, 5.886], [1.542, 9.872, 19.682], [3.876, 6.432, 21.939], [6.364, 1.186, 23.698], [3.876, 9.932, 21.94], [6.241, 3.123, 19.483], [6.406, 6.433, 21.741], [1.159, 6.428, 21.762], [2.497, 4.583, 19.74], [6.363, 4.684, 23.695], [3.564, 1.178, 23.759], [10.398, 1.236, 20.036], [8.803, 8.18, 23.761], [1.118, 4.679, 23.718], [6.363, 8.189, 23.691], [9.133, 2.925, 21.946], [2.615, 2.921, 14.323], [6.26, 9.917, 19.539], [6.23, 7.925, 16.888], [5.124, 4.697, 20.193], [8.265, 10.095, 19.195], [4.398, 1.167, 15.541], [6.405, 9.939, 21.737], [2.415, 6.429, 23.342], [1.701, 9.793, 12.792], [1.436, 6.238, 19.521], [1.506, 2.905, 19.621], [10.251, 1.177, 22.241], [9.377, 8.226, 18.465], [7.656, 9.93, 23.326], [2.446, 8.209, 18.912], [1.16, 9.93, 21.76], [0.223, 9.845, 18.227], [2.444, 1.127, 19.489], [2.415, 2.928, 23.341], [9.097, 8.621, 16.554], [10.248, 4.677, 22.244], [5.298, 8.21, 20.118], [7.656, 6.43, 23.328], [2.415, 9.93, 23.342], [9.132, 9.928, 21.944], [9.481, 1.069, 16.989], [1.487, 1.264, 16.172], [6.408, 2.928, 21.738], [9.194, 4.522, 18.471], [10.496, 4.624, 20.136], [0.241, 3.184, 17.99], [7.656, 2.926, 23.327], [3.563, 8.179, 23.758], [4.994, 4.682, 22.222], [0.114, 9.848, 16.079], [6.172, 6.341, 19.665], [1.16, 2.924, 21.759], [3.879, 2.931, 21.942], [4.666, 6.64, 14.38], [6.07, 1.083, 14.49], [2.878, 3.35, 17.128], [4.993, 8.183, 22.22], [4.996, 1.182, 22.221], [5.899, 9.69, 17.638], [1.119, 8.181, 23.718], [8.802, 4.676, 23.759], [7.104, 9.865, 14.695], [10.249, 8.18, 22.244], [8.156, 2.485, 18.929], [5.516, 1.219, 19.966], [0.1, 8.159, 20.163], [1.12, 1.181, 23.718], [8.806, 1.176, 23.76], [4.361, 7.883, 16.242], [9.133, 6.429, 21.949], [3.562, 4.681, 23.756], [7.74, 4.548, 14.148], [7.582, 4.878, 19.569], [8.266, 4.439, 16.733], [0.105, 2.347, 16.424], [4.348, 5.101, 15.521], [7.333, 2.303, 15.284], [1.594, 8.615, 16.231], [5.332, 3.195, 13.348], [6.579, 4.431, 12.877], [5.416, 6.236, 17.813], [2.824, 7.774, 17.133], [10.22, 0.108, 14.264], [3.15, 7.764, 14.042], [9.861, 3.199, 15.147], [3.149, 5.215, 12.742], [10.244, 6.344, 18.261], [0.376, 7.302, 13.38], [2.999, 2.139, 15.86], [3.185, 2.803, 11.536], [4.067, 4.797, 17.254], [9.18, 1.046, 18.737], [2.712, 6.031, 17.641], [1.881, 8.099, 12.979], [3.598, 3.524, 13.055]]}, "structure_after_r2SCAN": {"cell_angstrom": [10.5, 10.5, 29.0], "elements": "Si Si Si O O Si O Si O O O O O Si O Si O Si O O O Si O O Si O O O O O Si Si Si O Si Si O Si O O O O Si O Si O O O O O Si Si O O O Si Si O O O Si O O Si O O O O O O O O Hf O O O Hf O O O O O O O O O O O Hf Hf O O O O Hf O Hf Hf Hf Hf Hf O O O O Hf O Hf O Hf Hf O O O O Hf O O Hf O Hf Hf Hf O O Hf Hf O Hf Hf O O O O Hf O O O O O O O O O O O Al O O O O Ge O Al O O O O O O Ge O Ge Ge O Ge Ge", "tags": "10000010011110101010001000001111110011000001101000111111111011110110100012221221221222211111122111212121121212221121112221122111221221211122122111111111111111111111111", "positions_angstrom": [[2.835, 5.824, 11.274], [4.351, 6.326, 8.822], [2.448, 8.462, 7.973], [2.838, 4.144, 6.133], [7.627, 9.33, 5.275], [5.653, 1.527, 7.722], [5.045, 0.889, 9.059], [7.677, 0.293, 5.97], [6.146, 0.677, 6.403], [9.163, 5.598, 12.155], [6.796, 7.336, 14.906], [4.141, 6.019, 10.375], [8.56, 8.03, 12.944], [7.079, 5.138, 6.075], [7.366, 9.772, 10.784], [1.261, 4.443, 6.383], [10.244, 7.316, 10.754], [0.442, 7.311, 6.324], [4.718, 9.45, 10.693], [1.574, 8.473, 6.59], [0.241, 3.421, 5.582], [9.214, 2.897, 5.898], [7.384, 4.015, 11.3], [8.537, 1.519, 5.239], [8.112, 7.9, 5.905], [5.745, 7.101, 8.664], [7.882, 7.853, 7.526], [10.353, 6.924, 7.774], [9.684, 4.288, 9.907], [9.828, 10.16, 11.706], [10.418, 7.865, 9.223], [8.889, 10.164, 10.397], [8.531, 3.537, 15.292], [7.952, 6.315, 9.933], [7.291, 6.694, 8.515], [4.309, 4.074, 6.811], [6.024, 8.526, 12.729], [7.271, 8.454, 13.791], [3.362, 9.729, 8.321], [4.557, 2.524, 7.124], [8.149, 4.062, 5.514], [8.451, 0.153, 7.387], [8.473, 1.536, 8.256], [9.404, 9.114, 9.278], [3.933, 10.409, 9.655], [7.405, 5.312, 7.667], [1.423, 8.412, 9.205], [3.285, 7.091, 7.887], [7.002, 2.208, 8.326], [9.685, 7.836, 5.471], [5.988, 9.765, 11.644], [8.549, 5.026, 10.767], [5.845, 5.839, 12.855], [1.651, 5.042, 10.512], [5.6, 3.599, 17.831], [0.441, 0.16, 12.778], [2.04, 1.875, 11.036], [8.97, 1.144, 9.736], [1.017, 1.585, 12.256], [4.376, 4.826, 8.246], [9.723, 7.099, 12.288], [2.393, 7.338, 11.485], [1.229, 2.591, 9.845], [0.75, 4.094, 9.547], [0.984, 4.418, 8.002], [2.68, 0.552, 10.406], [5.868, 0.615, 12.515], [9.368, 2.627, 7.496], [7.752, 7.556, 18.584], [7.318, 6.586, 5.341], [1.026, 5.926, 5.745], [5.529, 4.662, 5.886], [1.827, 9.842, 19.648], [4.252, 6.382, 21.921], [6.739, 1.136, 23.68], [4.252, 9.881, 21.923], [6.555, 3.076, 19.45], [6.782, 6.382, 21.723], [1.534, 6.378, 21.744], [2.813, 4.539, 19.721], [6.738, 4.633, 23.678], [3.94, 1.128, 23.741], [10.73, 1.178, 20.017], [9.179, 8.13, 23.744], [1.494, 4.628, 23.7], [6.739, 8.138, 23.673], [9.508, 2.875, 21.929], [2.808, 2.906, 14.353], [6.56, 9.875, 19.523], [6.452, 7.891, 16.86], [5.457, 4.644, 20.178], [8.555, 10.044, 19.184], [4.612, 1.128, 15.55], [6.781, 9.889, 21.719], [2.791, 6.379, 23.324], [1.766, 9.716, 12.748], [1.734, 6.183, 19.494], [1.827, 2.864, 19.567], [10.626, 1.127, 22.224], [9.657, 8.166, 18.432], [8.032, 9.88, 23.308], [2.736, 8.19, 18.869], [1.536, 9.88, 21.743], [0.475, 9.823, 18.209], [2.754, 1.075, 19.441], [2.79, 2.878, 23.324], [9.338, 8.577, 16.539], [10.623, 4.627, 22.226], [5.629, 8.162, 20.114], [8.032, 6.38, 23.311], [2.791, 9.879, 23.324], [9.508, 9.878, 21.927], [9.716, 1.023, 16.965], [1.715, 1.215, 16.152], [6.783, 2.878, 21.721], [9.502, 4.47, 18.434], [10.827, 4.562, 20.101], [0.523, 3.119, 17.944], [8.031, 2.876, 23.31], [3.939, 8.129, 23.74], [5.37, 4.632, 22.204], [0.339, 9.813, 16.053], [6.48, 6.293, 19.64], [1.536, 2.873, 21.742], [4.254, 2.88, 21.925], [4.801, 6.632, 14.357], [6.226, 1.067, 14.429], [3.153, 3.298, 17.156], [5.369, 8.133, 22.202], [5.371, 1.131, 22.204], [6.132, 9.634, 17.645], [1.495, 8.13, 23.701], [9.178, 4.626, 23.742], [7.223, 9.834, 14.638], [10.624, 8.129, 22.226], [8.478, 2.422, 18.951], [5.841, 1.176, 19.963], [0.414, 8.106, 20.134], [1.495, 1.131, 23.701], [9.181, 1.126, 23.742], [4.578, 7.851, 16.205], [9.509, 6.379, 21.932], [3.938, 4.631, 23.739], [7.916, 4.512, 14.156], [7.889, 4.829, 19.522], [8.537, 4.329, 16.72], [0.324, 2.297, 16.373], [4.58, 5.077, 15.504], [7.556, 2.232, 15.204], [1.791, 8.552, 16.231], [5.488, 3.148, 13.343], [6.742, 4.392, 12.896], [5.652, 6.213, 17.813], [3.048, 7.726, 17.105], [10.362, 0.074, 14.264], [3.209, 7.674, 14.051], [10.079, 3.127, 15.08], [3.272, 5.167, 12.737], [10.529, 6.294, 18.24], [0.421, 7.252, 13.365], [3.222, 2.104, 15.868], [3.3, 2.766, 11.537], [4.338, 4.758, 17.239], [9.496, 0.983, 18.726], [2.968, 5.988, 17.628], [1.942, 8.028, 12.988], [3.75, 3.485, 13.044]]}, "run_times": ["melt and quench of 2 cells with the learned potential PET-MAD, 64 runs (167 atoms): 1,915 to 5,042 s each on 4 vCPUs (AMD EPYC, Intel Xeon).", "r²SCAN relaxation, 128 runs (167 atoms): 102 to 1,306 s each on 16 vCPUs (AMD EPYC, Intel Xeon).", "HSE06 single point, 4 runs (167 atoms): 376 to 426 s each on 16 vCPUs (AMD EPYC)."]}